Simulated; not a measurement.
{"formula": "Sc2ZrRh5Si2", "space_group": "P4/mbm", "property": "electric field gradients and quadrupole couplings", "method": {"name": "r²SCAN", "program": "dft", "known_error": "In our tests on 74 crystals, 83 quadrupole couplings of various elements lay typically 10% from the measured ones, and within 25% four times in five, though small ones can be far off."}, "notes": ["The gradients are for atoms at rest. Vzz is the tensor's principal value of largest size. A coupling is the size of eQVzz/h, for the isotope's tabulated quadrupole moment Q (Stone, IAEA, INDC(NDS)-0833, 2021). A site's number counts its element's sites in the structure's order."], "caution": "Some of these results are doubtful; see the notes after them.", "structure": {"cell": {"a": 9.461, "c": 3.514}, "sites": [["Sc", "4g", 0.172, 0.672, 0], ["Zr", "2a", 0, 0, 0], ["Rh", "2c", 0, 0.5, 0.5], ["Rh", "8j", 0.0713, 0.2135, 0.5], ["Si", "4g", 0.3749, 0.8749, 0]], "relaxed_in": "r²SCAN", "starting_structure": "a calculated one from the Alexandria database"}, "values": {"sites": {"Sc": {"Vzz_1e21_V_per_m2": -1.14, "asymmetry": 0.87, "Vzz_axis": "at right angles to c (towards a neighbouring Si)", "isotope": "45Sc", "quadrupole_coupling_size_MHz": 6.05, "highest_NQR_line_MHz": 1.19}, "Zr": {"Vzz_1e21_V_per_m2": -1.27, "asymmetry": 0.0, "isotope": "91Zr", "quadrupole_coupling_size_MHz": 5.41, "highest_NQR_line_MHz": 1.62}, "Rh1": {"Vzz_1e21_V_per_m2": 4.55, "asymmetry": 0.05}, "Rh2": {"Vzz_1e21_V_per_m2": 5.54, "asymmetry": 1.0}, "Si": {"Vzz_1e21_V_per_m2": -1.68, "asymmetry": 0.14}}}, "ground_state": {"method": "r²SCAN", "program": "dft", "energy_above_hull_meV_per_atom": 16, "magnetic_order": "none"}, "notes_on_the_results": {"notes": ["At Zr, Rh1, Rh2 and Si, a coarser mesh of k-points may change the gradient by up to a quarter, or by 0.04 × 10²¹ V/m² where it is small.", "Where the asymmetry is near 1, Vzz's sign and axis say little."]}, "run_times": {"this_property": ["r²SCAN single point with electric field gradients, 2 runs (20 atoms): 24 s (288 k-points) and 32 s (576 k-points) on 16 vCPUs (Intel Xeon)."]}}